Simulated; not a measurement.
{"formula": "CaMg14FeO16", "space_group": "Pmmm", "property": "effective masses", "method": {"name": "r²SCAN+U without spin–orbit coupling or phonons, as the bare bands' conductivity masses, averaged over each edge's carriers at 300 K", "program": "The DFT code and BoltzTraP2 26.3.1"}, "notes": ["A carrier's mass is the harmonic mean over directions.", "The distance to the next band is the least at one k-point, among the states within 0.1 eV of the edge.", "The moments are held in their order, which a real crystal may have lost at 300 K. Another order, even of nearly the same energy, can halve or double a heavy mass.", "Values are capped at 50 mₑ. A heavier mass is only rough, and the interpolation's noise can make it far too light.", "The calculated cell is nearly 32 copies of a smaller one. That folds the bands, so the next band can be the same one, brought from another wavevector.", "These masses can depend strongly on the U, and with the same U two codes differed by a quarter in one of our tests. Real carriers in such a crystal may hop as small polarons, which are left out.", "The remaining notes are on the crystal's structure and ground state.", "In our tests on oxides, the gap in r²SCAN with a U missed measured ones by 0.5 eV on average, and was about as often too wide as too narrow.", "r²SCAN+U can choose the wrong magnetic order, or give one to a crystal that really has none."], "caution": "Some of these results are doubtful; see the notes after them.", "values": {"electron_mass_mₑ": 0.37, "electron_masses_by_direction_mₑ": {"along c": 0.37, "along a": 0.37, "along b": 0.39}, "electron_density_of_states_mass_mₑ": 0.37, "effective_density_of_conduction_states_at_300_K_per_cm3": 5.6e+18, "distance_to_the_next_conduction_band_of_its_spin_eV": 0.31, "hole_mass_mₑ": 22, "hole_masses_by_direction_mₑ": {"along a": 9.5, "along c": 35, "along b": "over 50"}, "hole_density_of_states_mass_mₑ": 11, "effective_density_of_valence_states_at_300_K_per_cm3": 9.3e+20, "distance_to_the_next_valence_band_of_its_spin_eV": 0.78}, "structure": {"cell": {"a": 4.289, "b": 8.482, "c": 8.532}, "sites": [["Ca", "1a", 0, 0, 0], ["Mg", "1c", 0, 0, 0.5], ["Mg", "1g", 0, 0.5, 0.5], ["Mg", "2o", 0.5, 0.2558, 0], ["Mg", "2p", 0.5, 0.2513, 0.5], ["Mg", "2s", 0.5, 0, 0.2561], ["Mg", "2t", 0.5, 0.5, 0.2502], ["Mg", "4u", 0, 0.2536, 0.2552], ["Fe", "1e", 0, 0.5, 0], ["O", "1b", 0.5, 0, 0], ["O", "1d", 0.5, 0, 0.5], ["O", "1f", 0.5, 0.5, 0], ["O", "1h", 0.5, 0.5, 0.5], ["O", "2m", 0, 0.2622, 0], ["O", "2n", 0, 0.2511, 0.5], ["O", "2q", 0, 0, 0.2635], ["O", "2r", 0, 0.5, 0.2601], ["O", "4v", 0.5, 0.25, 0.2495]], "relaxed_in": "r²SCAN+U (U = 2.5 eV on Fe)", "starting_structure": "a calculated one from the Materials Project"}, "ground_state": {"method": "r²SCAN+U", "program": "dft", "energy_above_hull_meV_per_atom": 42, "magnetic_order": "antiferromagnetic"}, "notes_on_the_results": {"notes": ["Holes: 9.46 mₑ along a, 35.1 along c and 43000 along b, with a harmonic mean of 22.4. Their density-of-states mass, with all bands and valleys, is 11.1 mₑ. At the edge's own wavevector, the next band of its spin lies 0.97 eV lower. Among the states within 0.1 eV of the edge, that vertical distance falls to about 0.78 eV.", "The remaining notes are on the crystal's structure and ground state.", "The lowest calculated mixture of competing phases rests on the fitted energy of Fe, with which that metal's compounds are usually off by 0.1 eV for each of its atoms, and seldom by over 0.3. Alloys and other metal-rich compounds of Fe are left out in r²SCAN+U, and one of them might lower the mixture."], "on_the_method": {"known_error": "We have no test on magnets or on bands as narrow as its holes', whose masses depend strongly on the functional and the U, and whose real carriers often hop as small polarons."}}, "run_times": {"this_property": ["r²SCAN+U single point with band energies, 6 runs (64 atoms, 81 k-points, spin-polarised): from 68 s (bands at 24 k-points) to 8.4 min (bands at 320 k-points) on 16 vCPUs (AMD EPYC), summing to 22 min.", "BoltzTraP2, band interpolation and Boltzmann transport (64 atoms, 8 bands, 206 irreducible k-points): 5 s on 4 vCPUs (AMD EPYC).", "Together these used 5.8 vCPU-hours."]}}